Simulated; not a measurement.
{"formula": "Rb3MoF6", "space_group": "P2_1/c", "property": "a calculation that gave no result", "of": {"calculation": "magnetocrystalline anisotropy", "settings": {"functional": "r2SCAN", "self-consistent": false}}, "method": {"name": "magnetocrystalline anisotropy, for the crystal as relaxed in r²SCAN+U (U = 2.7 eV on Mo)", "program": "dft"}, "notes": ["The remaining notes are on the crystal's structure and ground state.", "The gap in r²SCAN+U may be too narrow, but a U on Mo or W can also open a gap in a crystal that is really a metal.", "r²SCAN+U can choose the wrong magnetic order, or give one to a crystal that really has none."], "caution": "The crystal's structure or ground state is in some doubt; see the notes after the results.", "structure": {"cell": {"a": 6.426, "b": 6.676, "c": 11.18, "beta": 125.03}, "sites": [["Rb", "2a", 0, 0, 0], ["Rb", "4e", 0.2335, 0.0501, 0.7487], ["Mo", "2d", 0.5, 0, 0.5], ["F", "4e", 0.1979, 0.1738, 0.4578], ["F", "4e", 0.2745, 0.746, 0.4408], ["F", "4e", 0.3814, 0.0428, 0.2863]], "relaxed_in": "r²SCAN+U (U = 2.7 eV on Mo)", "starting_structure": "a calculated one from the Alexandria database"}, "ground_state": {"method": "r²SCAN+U", "program": "dft", "energy_above_hull_meV_per_atom": 0, "magnetic_order": "ferromagnetic", "kind_of_order_is_decided_in_this_method": false}, "notes_on_the_results": {"notes": ["The anisotropy is not settled, since second variation couldn't be solved, and self-consistent runs alone aren't made for an order of so low a symmetry. The finest k-mesh has 24 points, with a smearing of 0.05 eV.", "The remaining notes are on the crystal's structure and ground state.", "The magnetic order is undecided, since the lowest states are too close to rank with confidence.", "The gap depends on the order: in r²SCAN+U and on the same k-points, another state, with opposed spins and no net moment, has a gap that is 0.09 eV wider."]}, "run_times": {"this_calculation": ["r²SCAN single point with force-theorem magnetic anisotropy, stopped by an error (20 atoms, 24 k-points, spin-polarised): 30 s on 16 vCPUs (Intel Xeon).", "r²SCAN single point (20 atoms, 24 k-points, spin-polarised): 82 s on 4 vCPUs (Intel Xeon).", "pymatgen, Ewald sums of magnetic dipoles: 1 s on 4 vCPUs (AMD EPYC).", "Together these used 14 vCPU-minutes."]}}